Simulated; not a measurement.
{"formula": "LiAlSi", "space_group": "F-43m", "property": "Seebeck coefficient against doping and temperature", "of": {"carriers": "electrons"}, "method": {"name": "Boltzmann equation at a constant relaxation time, on HSE06's bands with spin–orbit coupling, as our own script fitted them to its levels and r²SCAN's", "program": "The DFT code and BoltzTraP2 26.3.1", "known_error": "In our tests on 16 doped crystals with gaps under 1 eV in r²SCAN, it missed 66 measured coefficients by 20 μV/K in the median, and nine in ten by under 70."}, "notes": ["BoltzTraP2 interpolated the bands from 256 k-points that symmetry leaves distinct, and misses further points near the edges by about 1 meV.", "Each mass is that of one parabolic band with as many electrons and the same conductivity or Seebeck coefficient. Those are of the electrons alone, and count the undoped crystal's own among them.", "While one sign of carrier conducts, the coefficient depends on how the relaxation time changes with energy, and not on its length. The second set of values has scattering in proportion to the density of states, which in doped crystals missed measurements by more, nearly always falling short, and sometimes had the wrong sign.", "Doping only moves the Fermi level in the static crystal's bands, which is crude at 10²¹ per cm³. Phonon drag and polarons are left out, and whether the crystal can be so doped or so heated isn't calculated."], "caution": "Some of these results are doubtful; see the notes after them.", "structure": {"cell": {"a": 5.918}, "sites": [["Li", "4a", 0, 0, 0], ["Al", "4b", 0.5, 0.5, 0.5], ["Si", "4c", 0.25, 0.25, 0.25]], "relaxed_in": "r²SCAN", "starting_structure": "a measured one from the Crystallography Open Database"}, "values": {"net_doping_per_cm3": [1e+18, 1e+19, 1e+20, 1e+21], "seebeck_coefficient_microvolt_per_K": {"300 K": [-431, -238, -83, -25], "600 K": [-324, -323, -147, -50], "900 K": [-5, -246, -194, -77]}, "seebeck_coefficient_with_scattering_by_density_of_states_microvolt_per_K": {"300 K": [-380, -192, -53, -4], "600 K": [-365, -273, -101, -11], "900 K": [-133, -252, -139, -22]}, "conductivity_over_relaxation_time_1e18_per_ohm_m_s": {"300 K": [0.11, 1.1, 10, 75], "600 K": [0.14, 1.0, 9.7, 75], "900 K": [0.86, 1.3, 9.2, 74]}, "undoped_seebeck_coefficient_microvolt_per_K": {"300 K": 30, "600 K": 39, "900 K": 39}, "undoped_seebeck_coefficient_with_scattering_by_density_of_states_microvolt_per_K": {"300 K": -265, "600 K": -154, "900 K": -101}, "undoped_conductivity_over_relaxation_time_1e18_per_ohm_m_s": {"300 K": 0.00035, "600 K": 0.1, "900 K": 0.86}, "undoped_carriers_of_each_sign_per_cm3": {"300 K": 1600000000000000.0, "600 K": 5e+17, "900 K": 4.4e+18}, "fermi_level_above_the_conduction_band_bottom_eV": {"300 K": [-0.06, 0.0, 0.12, 0.48], "600 K": [-0.18, -0.06, 0.1, 0.47], "900 K": [-0.2, -0.13, 0.06, 0.45]}, "conductivity_mass_in_electron_masses": {"300 K": [0.26, 0.26, 0.28, 0.38], "600 K": [0.28, 0.28, 0.29, 0.38], "900 K": [0.29, 0.3, 0.31, 0.38]}, "seebeck_mass_in_electron_masses": {"300 K": [0.61, 0.62, 0.62, 0.82], "600 K": [0.62, 0.63, 0.64, 0.85], "900 K": [0.65, 0.65, 0.66, 0.88]}, "highest_power_factor_over_relaxation_time_1e10_W_per_m_K2_s": {"300 K": 7.7, "600 K": 21, "900 K": 43}, "doping_at_that_power_factor_per_cm3": {"300 K": 4e+19, "600 K": 1e+20, "900 K": 1e+21}, "seebeck_coefficient_at_that_power_factor_microvolt_per_K": {"300 K": -134, "600 K": -136, "900 K": -77}, "with_a_coefficient_of_at_least_100_microvolt_per_K": {"highest_power_factor_over_relaxation_time_1e10_W_per_m_K2_s": {"900 K": 40}, "doping_at_that_power_factor_per_cm3": {"900 K": 5e+20}, "seebeck_coefficient_at_that_power_factor_microvolt_per_K": {"900 K": -100}}, "gap_of_these_bands_eV": 0.47}, "ground_state": {"method": "r²SCAN", "program": "dft", "energy_above_hull_meV_per_atom": 0, "magnetic_order": "none"}, "notes_on_the_results": {"notes": ["The bands are r²SCAN's, corrected by a fit to HSE06's own levels at 58 k-points. Near the edges the fit misses a point that is left out of it by about 1 meV, on average.", "The bands have a gap of 0.47 eV, against a gap of 0.30 eV in r²SCAN with spin–orbit coupling.", "Within 0.3 eV of their bottom, the conduction bands have minima at X (3 valleys). Valleys with a barrier of under 15 meV between them count as one.", "The undoped crystal's own electrons and holes change the coefficient by 10 μV/K or more up to 10¹⁸ per cm³ at 600 K and up to 10¹⁹ at 900 K, and the second set's often at heavier doping and lower temperature too. Those values hang on the gap, and on giving electrons and holes the same relaxation time.", "The undoped values hang on the gap, and the coefficient above all on the assumption that electrons and holes have the same relaxation time. At 300, 600 and 900 K the two sets disagree even in its sign, so the bands alone don't settle it. At 300 K they hold only for a perfect crystal, since a real one's defects can outnumber so few carriers.", "The highest power factor is sought among the dopings of 10¹⁷ to 10²¹ per cm³ that give the coefficient the carriers' own sign, and leave the Fermi level within 0.5 eV of the gap. At 900 K it is still rising at one of those limits. At 900 K its coefficient is under 100 μV/K in size, so the carriers' own conduction of heat would leave a poor thermoelectric.", "The remaining notes are on the crystal's structure and ground state.", "In r²SCAN, a gap as narrow as this crystal's is often half the real one, or less."]}, "run_times": {"this_property": ["r²SCAN+SOC single point with band energies, 5 runs (3 atoms, 7×7×7 k-mesh): from 6 s (bands at 10 k-points) to 10 s (bands at 75 k-points) on 4 vCPUs, summing to 37 s.", "Gaussian-process model of a hybrid's correction to the bands, 3 runs: 1 to 2 s each on 4 vCPUs (AMD EPYC), summing to 5 s.", "HSE06+SOC single point with band energies, 2 runs (3 atoms, 5×5×5 k-mesh, light settings): 13 s (bands at 28 k-points) and 13 s (bands at 20 k-points) on 16 vCPUs (AMD EPYC).", "BoltzTraP2, band interpolation and Boltzmann transport (3 atoms, 10 bands, 256 irreducible k-points): 23 s on 4 vCPUs (AMD EPYC).", "BoltzTraP2, band interpolation and search for valleys (3 atoms, 10 bands, 256 irreducible k-points): 28 s on 4 vCPUs (AMD EPYC).", "Together these used 13 vCPU-minutes."]}}